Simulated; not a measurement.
{"formula": "SrAu9Al3", "space_group": "C2/m", "property": "optical response and colour of a metal", "method": {"name": "r²SCAN", "program": "dft", "known_error": "In our tests on 21 metals, its reflectance near 633 nm missed the measured one by 4 percentage points in the median, but by 19 to 28 in copper, TiN and AuAl₂, and in an earlier test by 38 in VN."}, "notes": ["The spectrum is that of independent particles, without local fields or spin–orbit coupling. The free electrons' damping isn't calculated, but taken as 0.1 eV. The transitions between bands are smeared by 0.1 eV, and their lifetimes, which would smooth peaks and dips, are left out.", "A reflectance is a flat surface's at normal incidence, and the colour is that of its mirror reflection in daylight. They and ε are means over polarisations. The film is free-standing and has that mean ε, and the sunlight is AM1.5G. The sphere is far smaller than the wavelength, and a value for a range is a mean over photon energy.", "r²SCAN puts the filled d bands of Au too high, so any transitions from them begin too low, in a true metal by some tenths of an eV.", "The lowest plasmon is taken as the first energy at which ε₁ rises through zero with an ε₂ under 2, or under 5 if that zero is sharp."], "structure": {"cell": {"a": 5.441, "b": 13.643, "c": 6.754, "beta": 108.21}, "sites": [["Sr", "2a", 0, 0, 0], ["Au", "2c", 0, 0, 0.5], ["Au", "8j", 0.0754, 0.3889, 0.2196], ["Au", "8j", 0.1277, 0.177, 0.327], ["Al", "2d", 0, 0.5, 0.5], ["Al", "4e", 0.25, 0.25, 0]], "relaxed_in": "r²SCAN", "starting_structure": "a guess, made by putting other elements into another crystal's structure, and relaxing or resizing it with learned potentials"}, "values": {"unscreened_plasma_energy_of_free_electrons_eV": 4.98, "least_unscreened_plasma_energy_over_polarisations_eV": 4.73, "polarisation_of_plasmon_and_onset": "none, as they are those of the mean ε", "lowest_plasmon_eV": null, "interband_onset_eV": null, "reflectance_percent": {"450 nm": 62, "550 nm": 68, "633 nm": 72, "650 nm": 73}, "permittivity_at_633_nm": {"ε1": -15, "ε2": 15}, "interband_ε2": {"0.5 eV": 100, "0.75 eV": 83, "1 eV": 56, "1.25 eV": 36, "1.5 eV": 26, "2 eV": 14, "3 eV": 7.5, "5 eV": 5.1}, "plasmonic_quality_−ε1/ε2_at_633_nm": 0.99, "colour_CIELAB": {"L*": 86, "a*": 0, "b*": 6, "C*": 6}, "sunlight_absorbed_by_an_opaque_piece_percent": 27, "daylight_through_a_10_nm_film_percent": 28, "width_of_hyperbolic_range_eV": 0.0, "absorption_of_a_small_sphere_in_water_um2_per_um3": {"400 to 700 nm": 21, "700 to 1350 nm": 3.2}, "mean_interband_ε2_from_800_to_2500_nm": 58}, "ground_state": {"method": "r²SCAN", "program": "dft", "energy_above_hull_meV_per_atom": 7, "magnetic_order": "none"}, "notes_on_the_results": {"notes": ["The free electrons' plasma energy is 4.98 eV (5.1 at 12° from c, 5.1 along b and 4.7 at 30° from a). The mean ε₁ first rises through zero at 6.81 eV, but with an ε₂ of 3.7 that is too damped to count as a plasmon. With such a loss a zero counts only if its width is under a fifth of its energy, and this one's width is more than that energy. The mean ε has no plasmon up to 22 eV.", "The mean ε₂ of the transitions between bands is already over 1 at 0.3 eV, the lowest energy that is looked at, so no onset is given.", "At 633 nm, by axis, ε is −20 + 13i at 25° from a, −13 + 17i along b and −11 + 16i at 43° from c. Depending on the polarisation, the reflectance runs from 67 to 81%, a contrast of 14 points.", "The absorption of a small sphere of it in water has no strong, clear peak between 0.5 and 5 eV, but rises to 85 μm² per μm³ by 5 eV. The sphere's plasmon needs ε₁ near −3.5 and a small ε₂.", "From 5.43 eV to 7.36 eV, ε₁ is negative for one polarisation and positive for another. But to count as hyperbolic it has to be larger in size than ε₂ in both, and no such range is 0.05 eV wide. Within that stretch it comes nearest at 6.40 eV, where ε is −0.42 + 3.9i at 46° from a and 0.44 + 4.0i at 28° from c."]}, "run_times": {"this_property": ["r²SCAN single point with independent-particle optics (13 atoms, 240 k-points, 172 bands, k·p interpolation between the k-points): 65 s on 16 vCPUs (AMD EPYC)."]}}